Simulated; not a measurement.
{"material": "amorphous Ta₅₆Nb₄₄ oxide", "family": "optical oxide films and glasses", "design": {"base": "Ta", "second": "Nb", "second_percent": 44, "third": null, "third_percent": 0, "fourth": null, "fourth_percent": 0}, "nominal_atomic_percent": {"Nb": 12.57, "O": 71.43, "Ta": 16.0}, "method": "One cell of this glass, which learned potentials quenched from the melt and DFT then relaxed. One cell's values scatter about the glass's. Springs kept the hot anions from pairing. So fast a quench leaves more disorder than a real glass has, and the composition may really crystallise or unmix. VASP then calculated the cells in r²SCAN+rVV10 at one k-point, without spin. A cell counts as relaxed if no force is over 0.15 eV/Å. A learned potential proposes how the ions follow a strain or a field, and directions in which it slides are pinned. That can leave one cell's modulus a fifth too high. The moduli are Voigt's averages, an upper bound. Neighbours are counted within 1.32 times the cation's usual distance to its three nearest anions, and their means are over the cations. The mean bond length averages each kind of bond's median. The formation energy is from the elements' crystals and molecules, whose runs had their own cutoff and k-meshes, with no correction. The electrons' responses are plain r²SCAN's. The spectrum is of independent electrons on a finer mesh, with the empty bands raised by HSE06's shift. Tauc's line is fitted where α is 30,000 to 200,000 per cm, and no gap is given where it ends well below the cells' lowest transitions. The index is at 633 nm, from ε∞ in a finite field, with that spectrum's dispersion.", "check_against_measurements": {"summary": "Against measurements on dense films and bulk glasses of oxides and oxynitrides, this method's mean error, and its root-mean-square error in a change, were: density 1% low and 5% (45 cases); Young's modulus 18% low and 21% (29 cases); index 1% high and 3% (34 cases); dielectric constant κ 3% low and 37% (76 cases); Tauc gap 13% low and 23% (31 cases, and 1 with no value). Over amorphous materials of all sorts, they were 1% high and 2% for 50 bond lengths, and 1% high and 13% for 53 coordination numbers. No formation energy or thermal conductivity was compared.", "properties": {"density": {"bar": "met", "least_change_taken_as_resolved": "12%"}, "Young's modulus": {"bar": "missed, with an error in a change of 21% (23% among films), against a bar of 11% and 64% for predicting no change", "least_change_taken_as_resolved": "26%"}, "refractive index": {"bar": "missed, with an error in a change of 4.1% among films, against a bar of 3.5% and 19% for predicting no change", "least_change_taken_as_resolved": "7%"}, "dielectric constant κ": {"bar": "missed, with an error in a change of 37% (45% among films), against a bar of 15% and 90% for predicting no change", "least_change_taken_as_resolved": "57%"}, "Tauc gap": {"bar": "missed, with an error in a change of 23%, against a bar of 9% and 39% for predicting no change", "least_change_taken_as_resolved": "26%"}, "mean bond length": {"bar": "missed, with an error in a change of 2.7% among films, against a bar of 2% and 22% for predicting no change", "least_change_taken_as_resolved": "4%"}, "mean coordination number": {"bar": "missed, with an error in a change of 13% (15% among films), against a bar of 10% and 69% for predicting no change", "least_change_taken_as_resolved": "17%"}}}, "atoms_in_the_cell": {"Nb": 12, "O": 70, "Ta": 16}, "density_g_per_cm3": 5.99, "youngs_modulus_gpa": 81.807, "mean_coordination": 5.571, "mean_bond_length_angstrom": 1.956, "formation_energy_ev_per_atom": -2.955, "static_dielectric_constant": 19.721, "refractive_index": 2.11, "tauc_gap_ev": 4.465, "bulk_modulus_gpa": 64.851, "shear_modulus_gpa": 31.714, "electronic_dielectric_constant": 4.247, "hse06_gap_between_levels_at_gamma_ev": 4.48, "failures": [], "structure_from_the_learned_potential": {"cubic_cell_side_angstrom": 11.273, "positions_angstrom": {"Nb": [[1.382, 0.549, 0.705], [7.081, 10.939, 4.879], [5.866, 3.402, 11.046], [5.587, 8.455, 2.368], [6.5, 0.72, 1.715], [1.7, 2.369, 3.244], [10.13, 4.611, 7.348], [3.215, 2.004, 6.595], [1.203, 6.121, 3.053], [5.693, 7.192, 8.291], [9.92, 10.637, 2.357], [6.609, 2.052, 8.078]], "O": [[8.165, 0.091, 1.451], [0.848, 10.483, 7.519], [5.377, 0.477, 9.04], [0.087, 1.944, 3.885], [4.644, 4.673, 0.358], [10.995, 7.208, 9.361], [7.289, 7.976, 1.582], [0.925, 5.89, 5.004], [1.857, 4.21, 3.344], [7.377, 6.713, 9.04], [9.253, 6.733, 0.159], [1.481, 2.356, 1.323], [9.815, 11.053, 8.625], [7.503, 0.43, 7.802], [8.271, 9.771, 6.098], [7.53, 4.359, 11.039], [2.33, 0.508, 2.649], [5.435, 3.223, 9.302], [2.332, 6.975, 7.547], [10.763, 0.524, 1.232], [10.803, 6.203, 2.403], [2.115, 10.088, 5.016], [4.028, 9.514, 2.952], [7.927, 3.389, 7.943], [4.034, 9.668, 9.516], [7.58, 1.972, 10.026], [6.771, 9.656, 3.58], [3.435, 0.136, 7.171], [1.68, 7.935, 3.229], [7.795, 1.504, 5.487], [1.53, 9.978, 1.24], [6.378, 4.595, 4.724], [4.687, 6.745, 9.71], [5.142, 2.205, 6.885], [9.103, 2.859, 3.247], [8.229, 5.419, 2.32], [2.283, 5.201, 10.066], [5.596, 10.387, 0.895], [6.476, 9.269, 8.366], [10.038, 3.284, 6.005], [0.711, 0.687, 10.108], [1.513, 1.868, 7.499], [4.554, 7.597, 1.017], [10.762, 8.601, 5.716], [9.48, 6.027, 6.375], [2.344, 5.977, 1.503], [10.593, 0.57, 5.989], [7.048, 7.289, 6.02], [0.092, 10.335, 3.609], [8.919, 7.633, 3.934], [4.473, 8.378, 7.154], [9.16, 8.234, 7.768], [6.906, 2.732, 1.61], [3.038, 0.555, 11.008], [2.944, 3.938, 6.742], [8.993, 0.072, 3.893], [0.606, 5.084, 7.63], [9.742, 3.251, 0.336], [5.694, 10.682, 6.039], [2.331, 7.676, 10.479], [3.675, 6.047, 5.083], [6.103, 0.832, 3.476], [10.332, 2.552, 8.744], [8.586, 9.093, 9.992], [5.321, 1.549, 0.278], [5.583, 7.143, 3.6], [9.864, 8.926, 1.684], [9.462, 5.072, 9.127], [2.902, 1.931, 4.799], [5.327, 5.747, 7.196]], "Ta": [[0.367, 10.21, 5.711], [8.337, 9.972, 8.229], [4.628, 11.045, 10.611], [1.489, 6.641, 9.216], [8.877, 7.818, 5.797], [4.724, 10.134, 7.684], [2.197, 9.804, 3.081], [9.078, 7.302, 9.668], [8.919, 3.271, 9.835], [8.516, 3.711, 1.722], [5.658, 6.069, 5.265], [3.509, 6.28, 0.069], [8.953, 7.221, 2.005], [9.533, 1.837, 4.894], [0.148, 0.828, 8.384], [2.297, 5.606, 6.235]]}}, "structure_relaxed_by_dft": {"cubic_cell_side_angstrom": 11.246, "positions_angstrom": {"Nb": [[1.385, 0.565, 0.668], [7.064, 11.073, 4.844], [5.852, 3.263, 11.09], [5.558, 8.481, 2.269], [6.465, 0.524, 1.856], [1.726, 2.377, 3.215], [10.132, 4.609, 7.364], [3.223, 1.997, 6.548], [1.184, 6.118, 3.057], [5.684, 7.13, 8.271], [9.904, 10.645, 2.351], [6.582, 2.038, 8.07]], "O": [[8.185, 0.184, 1.455], [0.872, 10.43, 7.537], [5.345, 0.438, 8.991], [0.102, 1.92, 3.846], [4.598, 4.52, 0.405], [10.983, 7.209, 9.376], [7.268, 7.954, 1.575], [0.892, 5.939, 5.014], [1.833, 4.212, 3.404], [7.358, 6.665, 9.035], [9.235, 6.71, 0.171], [1.538, 2.385, 1.292], [9.775, 11.042, 8.563], [7.445, 0.404, 7.76], [8.239, 9.745, 6.073], [7.469, 4.303, 11.009], [2.32, 0.511, 2.612], [5.388, 3.099, 9.338], [2.361, 6.984, 7.556], [10.75, 0.583, 1.254], [10.736, 6.19, 2.427], [2.137, 9.99, 5.006], [3.983, 9.55, 2.828], [7.878, 3.397, 7.958], [3.985, 9.6, 9.417], [7.581, 1.922, 10.002], [6.716, 10.038, 3.229], [3.445, 0.117, 7.063], [1.664, 7.926, 3.164], [7.82, 1.535, 5.541], [1.447, 9.966, 1.208], [6.298, 4.719, 4.59], [4.697, 6.676, 9.721], [5.141, 2.206, 6.846], [9.084, 2.885, 3.289], [8.15, 5.402, 2.302], [2.281, 5.123, 10.03], [5.613, 10.185, 0.819], [6.441, 9.208, 8.341], [10.059, 3.283, 6.016], [0.675, 0.705, 10.072], [1.554, 1.856, 7.492], [4.553, 7.41, 1.105], [10.733, 8.572, 5.707], [9.486, 6.012, 6.371], [2.296, 5.883, 1.496], [10.642, 0.598, 6.016], [7.034, 7.251, 6.147], [0.096, 10.349, 3.628], [8.813, 7.63, 3.943], [4.5, 8.312, 7.059], [9.15, 8.202, 7.772], [6.898, 2.64, 1.614], [3.038, 0.506, 10.942], [2.914, 3.936, 6.623], [8.999, 0.1, 3.927], [0.637, 5.103, 7.64], [9.712, 3.239, 0.352], [5.688, 10.596, 5.937], [2.359, 7.597, 10.494], [3.63, 6.13, 5.003], [6.145, 1.111, 3.591], [10.313, 2.581, 8.694], [8.538, 9.08, 9.971], [5.366, 1.368, 0.357], [5.644, 7.452, 3.765], [9.82, 8.923, 1.718], [9.44, 5.069, 9.122], [2.915, 1.892, 4.752], [5.242, 5.701, 7.168]], "Ta": [[0.401, 10.167, 5.718], [8.297, 9.94, 8.191], [4.626, 10.938, 10.557], [1.491, 6.602, 9.2], [8.849, 7.806, 5.807], [4.708, 10.072, 7.608], [2.161, 9.802, 3.048], [9.055, 7.289, 9.651], [8.894, 3.256, 9.833], [8.461, 3.676, 1.734], [5.603, 6.161, 5.253], [3.49, 6.138, 0.073], [8.926, 7.179, 2.019], [9.58, 1.851, 4.885], [0.139, 0.834, 8.327], [2.296, 5.638, 6.207]]}}, "run_times": ["melt and quench on the learned potential PET-MAD-S 1.6 (with VASP's single points, to correct its pressure), 3 runs (98 atoms): 3,563 to 9,633 s each on 4 vCPUs (AMD EPYC, Intel Xeon).", "r²SCAN+rVV10 relaxation in VASP, 6 runs (98 atoms): 433 to 1,408 s each on 16 vCPUs (AMD EPYC, Intel Xeon).", "r²SCAN response to a field in VASP, 4 runs (98 atoms): 1,511 to 3,569 s each on 16 vCPUs (AMD EPYC, Intel Xeon).", "r²SCAN response to a field in VASP (again, by damped steps, as the Born charges had missed their sum rule), 2 runs (98 atoms): 2,412 to 7,017 s each on 16 vCPUs (AMD EPYC, Intel Xeon).", "r²SCAN+rVV10 force constants in VASP, 4 runs (98 atoms): 522 to 762 s each on 16 vCPUs (AMD EPYC, Intel Xeon).", "r²SCAN+rVV10 elastic constants in VASP, 6 runs (98 atoms): 899 to 1,463 s each on 16 vCPUs (AMD EPYC, Intel Xeon).", "HSE06 levels in VASP, 4 runs (98 atoms): 209 to 342 s each on 16 vCPUs (AMD EPYC, Intel Xeon).", "r²SCAN optical spectrum in VASP, 4 runs (98 atoms): 626 to 1,231 s each on 16 vCPUs (AMD EPYC, Intel Xeon).", "melt and quench on the learned potential PET-MAD-S 1.6, 3 runs (98 atoms): 7,573 to 10,199 s each on 4 vCPUs (AMD EPYC)."]}